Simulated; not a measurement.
{"formula": "Sc6IrO12", "space_group": "R-3", "property": "shifts of the vibrations at Γ with pressure", "method": {"name": "harmonic modes at Γ, from force constants by displacements in r²SCAN, in cells with 2% less and more volume, with the shape and atoms relaxed, in the same magnetic order", "program": "The DFT code, with our own scripts for the modes and their slopes", "known_error": "We haven't tested a magnet's slopes against measurement, but in 14 insulators without moments, half of 62 measured slopes, all under 10 cm⁻¹ per GPa, were met within 0.4."}, "notes": ["A Grüneisen parameter is −d ln ν/d ln V, and a slope is that times the frequency over the bulk modulus, both at zero pressure and 0 K.", "In our tests, two codes' Grüneisen parameters differed by up to 0.15 for lines above 170 cm⁻¹, and mostly by up to 0.4 for those from 90 to 150, and none under 90 was compared. For a line near 90 cm⁻¹ that pressure softens fast, they were −5.9 and −4.4.", "Polar modes are taken at their transverse frequencies.", "The magnetic order lowers the symmetry, and so splits some lines. Their means are given.", "The values leave out spin–orbit coupling.", "The remaining notes are on the crystal's structure and ground state.", "With spin–orbit coupling a gap in r²SCAN is usually too narrow, so it needn't be nearer the real one than the gap without.", "The magnetic orders were compared without spin–orbit coupling, which is strong on Ir, and can change which is lowest.", "r²SCAN can choose the wrong magnetic order, or give one to a crystal that really has none."], "caution": "The crystal's structure or ground state is in some doubt; see the notes after the results.", "structure": {"cell": {"a": 9.237, "c": 8.721}, "sites": [["Sc", "18f", 0.0343, 0.2498, 0.64], ["Ir", "3a", 0, 0, 0], ["O", "18f", 0.0271, 0.188, 0.8816], ["O", "18f", 0.0252, 0.2177, 0.3953]], "relaxed_in": "r²SCAN", "starting_structure": "a calculated one from the Alexandria database"}, "values": {"highest_mode_slope_cm-1_per_GPa": 4.7, "highest_mode_gruneisen_parameter": 1.1, "least_gruneisen_parameter_of_modes_from_50_cm-1": 0.78, "modes": [{"frequency_cm-1": 144, "symmetry": "Eu", "allowed_in": "infrared", "gruneisen_parameter": 1.5, "slope_cm-1_per_GPa": 1.2, "kinetic_energy_and_motion": "Sc 45%, O 28%, Ir 27%"}, {"frequency_cm-1": 147, "symmetry": "Eg", "allowed_in": "Raman", "gruneisen_parameter": 1.0, "slope_cm-1_per_GPa": 0.8, "kinetic_energy_and_motion": "Sc 69%, O 31%"}, {"frequency_cm-1": 165, "symmetry": "Au", "allowed_in": "infrared", "gruneisen_parameter": 1.6, "slope_cm-1_per_GPa": 1.5, "kinetic_energy_and_motion": "Sc 77%"}, {"frequency_cm-1": 169, "symmetry": "Ag", "allowed_in": "Raman", "gruneisen_parameter": 2.2, "slope_cm-1_per_GPa": 2.0, "kinetic_energy_and_motion": "O 61%, Sc 39%"}, {"frequency_cm-1": 196, "symmetry": "Au", "allowed_in": "infrared", "gruneisen_parameter": 0.91, "slope_cm-1_per_GPa": 1.0, "kinetic_energy_and_motion": "Ir 44%, Sc 36%, O 20%"}, {"frequency_cm-1": 213, "symmetry": "Eu", "allowed_in": "infrared", "gruneisen_parameter": 1.12, "slope_cm-1_per_GPa": 1.3, "kinetic_energy_and_motion": "Sc 53%, O 37%"}, {"frequency_cm-1": 216, "symmetry": "Eg", "allowed_in": "Raman", "gruneisen_parameter": 1.78, "slope_cm-1_per_GPa": 2.2, "kinetic_energy_and_motion": "Sc 70%, O 30%"}, {"frequency_cm-1": 221, "symmetry": "Ag", "allowed_in": "Raman", "gruneisen_parameter": 1.81, "slope_cm-1_per_GPa": 2.3, "kinetic_energy_and_motion": "Sc 90%"}, {"frequency_cm-1": 257, "symmetry": "Eg", "allowed_in": "Raman", "gruneisen_parameter": 1.65, "slope_cm-1_per_GPa": 2.4, "kinetic_energy_and_motion": "O 56%, Sc 44%"}, {"frequency_cm-1": 259, "symmetry": "Ag", "allowed_in": "Raman", "gruneisen_parameter": 1.07, "slope_cm-1_per_GPa": 1.6, "kinetic_energy_and_motion": "Sc 75%, O 25%"}, {"frequency_cm-1": 275, "symmetry": "Au", "allowed_in": "infrared", "gruneisen_parameter": 0.87, "slope_cm-1_per_GPa": 1.4, "kinetic_energy_and_motion": "O 75%, Sc 25%"}, {"frequency_cm-1": 275, "symmetry": "Eu", "allowed_in": "infrared", "gruneisen_parameter": 1.29, "slope_cm-1_per_GPa": 2.0, "kinetic_energy_and_motion": "Sc 46%, O 39%"}, {"frequency_cm-1": 311, "symmetry": "Eu", "allowed_in": "infrared", "gruneisen_parameter": 1.73, "slope_cm-1_per_GPa": 3.0, "kinetic_energy_and_motion": "Sc 52%, O 46%; stretches Sc–O"}, {"frequency_cm-1": 335, "symmetry": "Au", "allowed_in": "infrared", "gruneisen_parameter": 1.74, "slope_cm-1_per_GPa": 3.3, "kinetic_energy_and_motion": "Sc 56%, O 41%"}, {"frequency_cm-1": 341, "symmetry": "Ag", "allowed_in": "Raman", "gruneisen_parameter": 1.56, "slope_cm-1_per_GPa": 3.0, "kinetic_energy_and_motion": "Sc 72%, O 28%"}, {"frequency_cm-1": 349, "symmetry": "Eg", "allowed_in": "Raman", "gruneisen_parameter": 1.23, "slope_cm-1_per_GPa": 2.4, "kinetic_energy_and_motion": "O 86%; stretches Sc–O"}, {"frequency_cm-1": 365, "symmetry": "Au", "allowed_in": "infrared", "gruneisen_parameter": 1.5, "slope_cm-1_per_GPa": 3.1, "kinetic_energy_and_motion": "O 79%, Sc 20%; stretches Sc–O"}, {"frequency_cm-1": 367, "symmetry": "Ag", "allowed_in": "Raman", "gruneisen_parameter": 0.87, "slope_cm-1_per_GPa": 1.8, "kinetic_energy_and_motion": "O 88%"}, {"frequency_cm-1": 377, "symmetry": "Eu", "allowed_in": "infrared", "gruneisen_parameter": 1.52, "slope_cm-1_per_GPa": 3.2, "kinetic_energy_and_motion": "O 88%; stretches Sc–O"}, {"frequency_cm-1": 379, "symmetry": "Eg", "allowed_in": "Raman", "gruneisen_parameter": 1.52, "slope_cm-1_per_GPa": 3.2, "kinetic_energy_and_motion": "O 62%, Sc 38%; stretches Sc–O"}, {"frequency_cm-1": 406, "symmetry": "Eu", "allowed_in": "infrared", "gruneisen_parameter": 0.91, "slope_cm-1_per_GPa": 2.1, "kinetic_energy_and_motion": "O 62%, Sc 28%"}, {"frequency_cm-1": 419, "symmetry": "Eg", "allowed_in": "Raman", "gruneisen_parameter": 1.64, "slope_cm-1_per_GPa": 3.9, "kinetic_energy_and_motion": "O 69%, Sc 31%; stretches Sc–O"}, {"frequency_cm-1": 426, "symmetry": "Au", "allowed_in": "infrared", "gruneisen_parameter": 0.78, "slope_cm-1_per_GPa": 1.9, "kinetic_energy_and_motion": "O 76%, Sc 22%"}, {"frequency_cm-1": 428, "symmetry": "Au", "allowed_in": "infrared", "gruneisen_parameter": 1.79, "slope_cm-1_per_GPa": 4.3, "kinetic_energy_and_motion": "O 76%, Sc 21%; stretches Sc–O"}, {"frequency_cm-1": 433, "symmetry": "Ag", "allowed_in": "Raman", "gruneisen_parameter": 0.99, "slope_cm-1_per_GPa": 2.4, "kinetic_energy_and_motion": "O 97%; stretches Sc–O"}, {"frequency_cm-1": 452, "symmetry": "Eg", "allowed_in": "Raman", "gruneisen_parameter": 0.92, "slope_cm-1_per_GPa": 2.4, "kinetic_energy_and_motion": "O 71%, Sc 29%"}, {"frequency_cm-1": 463, "symmetry": "Eu", "allowed_in": "infrared", "gruneisen_parameter": 1.64, "slope_cm-1_per_GPa": 4.3, "kinetic_energy_and_motion": "O 81%, Sc 18%; stretches Sc–O"}, {"frequency_cm-1": 493, "symmetry": "Ag", "allowed_in": "Raman", "gruneisen_parameter": 1.49, "slope_cm-1_per_GPa": 4.1, "kinetic_energy_and_motion": "O 95%; stretches Sc–O"}, {"frequency_cm-1": 536, "symmetry": "Au", "allowed_in": "infrared", "gruneisen_parameter": 1.53, "slope_cm-1_per_GPa": 4.6, "kinetic_energy_and_motion": "O 98%; stretches Sc–O"}, {"frequency_cm-1": 568, "symmetry": "Ag", "allowed_in": "Raman", "gruneisen_parameter": 1.51, "slope_cm-1_per_GPa": 4.8, "kinetic_energy_and_motion": "O 96%; stretches Sc–O"}, {"frequency_cm-1": 587, "symmetry": "Eu", "allowed_in": "infrared", "gruneisen_parameter": 1.29, "slope_cm-1_per_GPa": 4.3, "kinetic_energy_and_motion": "O 95%; stretches Sc–O"}, {"frequency_cm-1": 603, "symmetry": "Eg", "allowed_in": "Raman", "gruneisen_parameter": 1.73, "slope_cm-1_per_GPa": 5.9, "kinetic_energy_and_motion": "O 99%"}, {"frequency_cm-1": 629, "symmetry": "Eu", "allowed_in": "infrared", "gruneisen_parameter": 1.16, "slope_cm-1_per_GPa": 4.1, "kinetic_energy_and_motion": "O 94%"}, {"frequency_cm-1": 637, "symmetry": "Au", "allowed_in": "infrared", "gruneisen_parameter": 0.97, "slope_cm-1_per_GPa": 3.5, "kinetic_energy_and_motion": "O 96%"}, {"frequency_cm-1": 693, "symmetry": "Eg", "allowed_in": "Raman", "gruneisen_parameter": 1.17, "slope_cm-1_per_GPa": 4.6, "kinetic_energy_and_motion": "O 96%; stretches Sc–O"}, {"frequency_cm-1": 757, "symmetry": "Ag", "allowed_in": "Raman", "gruneisen_parameter": 1.1, "slope_cm-1_per_GPa": 4.7, "kinetic_energy_and_motion": "O 99%; stretches Ir–O and Sc–O"}], "bulk_modulus_GPa": 178, "percent_change_of_axes_for_1_percent_of_volume": {"a": 0.34, "c": 0.31}}, "ground_state": {"method": "r²SCAN", "program": "dft", "energy_above_hull_meV_per_atom": 4, "magnetic_order": "antiferromagnetic"}, "notes_on_the_results": {"notes": ["A separate calculation of its harmonic spectrum, by frozen waves, found no imaginary mode at its own wavevectors.", "The remaining notes are on the crystal's structure and ground state.", "The ground state's band edges weren't searched for again with spin–orbit coupling, so its gap with that may be too wide.", "Without a U, the gap in r²SCAN of a compound with moments on an open d shell can be several times too narrow."]}, "run_times": {"this_property": ["r²SCAN relaxation in a fixed cell, 9 runs (38 atoms, 108 k-points, spin-polarised): from 66 s (3 steps) to 2.0 min (5 steps) on 16 vCPUs (AMD EPYC), summing to 14 min.", "r²SCAN finite-difference Γ-point phonons with their ground state, 3 runs (38 atoms, 60 k-points, spin-polarised): 31 to 59 min each on 16 vCPUs (AMD EPYC), summing to 2.4 h.", "Together these used 42 vCPU-hours."]}}